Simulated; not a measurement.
{"formula": "Ba8Ag2Au3", "space_group": "Cmmm", "property": "electric field gradients and quadrupole couplings", "method": {"name": "r²SCAN", "program": "dft", "known_error": "These runs use's own PAW data, which differ from the ground state's."}, "notes": ["The gradients are for atoms at rest. Vzz is the tensor's principal value of largest size. A coupling is the size of eQVzz/h, for the isotope's tabulated quadrupole moment Q (Stone, IAEA, INDC(NDS)-0833, 2021). A site's number counts its element's sites in the structure's order.", "Spin–orbit coupling is left out, which can move the gradients at and beside Au. In our tests it moved some heavy elements' by next to nothing, and Bi's in Bi₂Se₃ by over half."], "caution": "Some of these results are doubtful; see the notes after them.", "values": {"sites": {"Ba1": {"Vzz_1e21_V_per_m2": 0.34, "asymmetry": 0.12, "isotope": "137Ba", "quadrupole_coupling_size_MHz": 1.91, "highest_NQR_line_MHz": 0.959}, "Ba2": {"Vzz_1e21_V_per_m2": 3.74, "asymmetry": 0.94, "isotope": "137Ba", "quadrupole_coupling_size_MHz": 21.3, "highest_NQR_line_MHz": 12.1}, "Ba3": {"Vzz_1e21_V_per_m2": -3.16, "asymmetry": 0.03, "isotope": "137Ba", "quadrupole_coupling_size_MHz": 18.0, "highest_NQR_line_MHz": 9.01}, "Ag": {"Vzz_1e21_V_per_m2": 1.83, "asymmetry": 1.0}, "Au1": {"Vzz_1e21_V_per_m2": -3.1, "asymmetry": 0.89, "Vzz_axis": "along c", "isotope": "197Au", "quadrupole_coupling_size_MHz": 41.0, "highest_NQR_line_MHz": 23.1}, "Au2": {"Vzz_1e21_V_per_m2": -4.03, "asymmetry": 0.92, "Vzz_axis": "along a", "isotope": "197Au", "quadrupole_coupling_size_MHz": 53.3, "highest_NQR_line_MHz": 30.1}}}, "structure": {"cell": {"a": 11.436, "b": 16.188, "c": 5.652}, "sites": [["Ba", "4i", 0, 0.1213, 0], ["Ba", "4i", 0, 0.3827, 0], ["Ba", "8q", 0.2436, 0.3804, 0.5], ["Ag", "4j", 0, 0.2462, 0.5], ["Au", "2c", 0.5, 0, 0.5], ["Au", "4g", 0.2423, 0, 0]], "relaxed_in": "r²SCAN", "starting_structure": "a calculated one from the Alexandria database"}, "ground_state": {"method": "r²SCAN", "program": "dft", "energy_above_hull_meV_per_atom": 40, "magnetic_order": "none"}, "notes_on_the_results": {"notes": ["At Au1, a coarser mesh of k-points changes the gradient by 24%.", "At Au2, a coarser mesh of k-points changes the gradient by 11%.", "By Löwdin's projections in the DFT code, Au1's d orbitals hold 9.68 electrons, and dxy + dx²−y² − (dxz + dyz)/2 − dz² is 0.00, with z along the axis of Vzz; Au2's d orbitals hold 9.69 electrons, and dxy + dx²−y² − (dxz + dyz)/2 − dz² is 0.00, with z along the axis of Vzz. These counts move charge from anions to cations, so they compare only between sites with like neighbours, and to about 0.03 electron. A positive imbalance makes Vzz more positive, but uneven p orbitals, which aren't counted, often outweigh it.", "The gradient at Au1 and Au2 is less sure than the known error says. Those of linear gold(I) were 11 to 38% too small, and those of square-planar gold(III) up to 1.9 mm/s off, most of all where the measured one is near zero.", "At Ba1, Ba2, Ba3 and Ag, a coarser mesh of k-points may change the gradient by up to a quarter, or by 0.04 × 10²¹ V/m² where it is small.", "Where the asymmetry is near 1, Vzz's sign and axis say little."]}, "run_times": {"this_property": ["r²SCAN single point with electric field gradients (13 atoms, 384 k-points): 3.9 min on 4 vCPUs (Intel Xeon).", "r²SCAN single point with electric field gradients on a coarser k-mesh as a check (13 atoms, 180 k-points): 44 s on 4 vCPUs (Intel Xeon).", "r²SCAN single point (13 atoms, 180 k-points): 15 s on 16 vCPUs (AMD EPYC).", "Together these used 23 vCPU-minutes."]}}